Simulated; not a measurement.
{"formula": "La3B2N5", "space_group": "P2_1/c", "property": "orbital make-up of the electronic states", "method": {"name": "r²SCAN, with Löwdin's projections of the states", "program": "our DFT code", "known_error": "In our tests on 61 crystals, our DFT code and VASP agreed within 0.05 eV on a centre and 1 point on a share nine times in ten, but another choice of orbitals often changes a share by 10 to 60% of itself, and typically moves a centre by 0.1 eV, or by 0.3 for an early metal's d and 0.7 for a metal's p."}, "notes": ["Our DFT code projects the states on free atoms' orbitals, made orthogonal by Löwdin's method, and our own script averages over energy, so counts and shares are approximate.", "A shell's centre is the mean energy of the middle 80% of its filled states, over all its element's atoms, and its marks are the means around their 10% and 90% points. Its count includes its share of the bonds, so a formally empty shell has one too.", "What a shell has below the lowest energy that is counted, as in the 2s bands of N, O and F, is left out, so its count can be short.", "Energies are from the valence-band top, and states are counted down to −12 eV. A shell may have gaps between its marks, so its centre is a mean and needn't be a level. Weight in a distant band can pull a mark far out, and the centre too.", "The shares of the highest filled and the lowest empty state are means over any states that are degenerate with them. Those within 0.3 eV can differ, since a flatter band nearby can outweigh that state.", "The rest of the states lies in shells that aren't named, such as most elements' outer s, or in no orbital, as between the atoms. Most metals' empty p shells aren't projected on, so their neighbours' counts and shares take in part of that weight.", "The d shell of La is wide enough to take in part of the neighbours' states, so its weight in the filled states can be too high.", "The f shell of La is empty in the free atom, so its count is mixed in from other states, and its weight in the filled states depends much on the projection.", "r²SCAN puts the empty f levels of La too low, so their share of the lowest empty states can be too high.", "The remaining notes are on the crystal's structure and ground state.", "The gap in r²SCAN is typically 20 to 30% too narrow, by our tests."], "structure": {"cell": {"a": 9.688, "b": 14.803, "c": 7.646, "beta": 89.97}, "sites": [["La", "4e", 0.005, 0.1101, 0.1235], ["La", "4e", 0.0112, 0.1121, 0.6296], ["La", "4e", 0.2991, 0.1931, 0.8783], ["La", "4e", 0.3177, 0.5341, 0.138], ["La", "4e", 0.3257, 0.5304, 0.6171], ["La", "4e", 0.3269, 0.7469, 0.8764], ["B", "4e", 0.0944, 0.748, 0.624], ["B", "4e", 0.2305, 0.1055, 0.3761], ["B", "4e", 0.4395, 0.1421, 0.5341], ["B", "4e", 0.4403, 0.1459, 0.2215], ["N", "4e", 0.0549, 0.236, 0.8777], ["N", "4e", 0.1384, 0.0292, 0.3758], ["N", "4e", 0.1572, 0.0208, 0.8686], ["N", "4e", 0.1615, 0.6624, 0.1214], ["N", "4e", 0.1845, 0.6674, 0.6278], ["N", "4e", 0.2869, 0.1385, 0.5454], ["N", "4e", 0.2878, 0.1407, 0.2092], ["N", "4e", 0.4757, 0.6015, 0.837], ["N", "4e", 0.4737, 0.6092, 0.4105], ["N", "4e", 0.4942, 0.6857, 0.1207]], "relaxed_in": "r²SCAN", "starting_structure": "a measured one from the Crystallography Open Database"}, "values": {"filled_shells": {"La 5d": {"electrons_per_atom": 1.4, "centre_eV": -2.49, "lower_mark_eV": -5.4, "upper_mark_eV": -0.9}, "La 4f": {"electrons_per_atom": 0.2, "centre_eV": -1.6, "lower_mark_eV": -4.5, "upper_mark_eV": -0.4}, "B 2p": {"electrons_per_atom": 1.2, "centre_eV": -4.51, "lower_mark_eV": -6.8, "upper_mark_eV": -2.5}, "N 2p": {"electrons_per_atom": 4.0, "centre_eV": -2.55, "lower_mark_eV": -5.8, "upper_mark_eV": -0.7}}, "shares_within_0.3_eV_of_the_valence_band_top_percent": {"N 2p": 81, "La 5d": 9, "La 4f": 6, "the rest": 3}, "shares_within_0.3_eV_of_the_conduction_band_bottom_percent": {"La 5d": 59, "N 2p": 18, "La 4f": 13, "B 2p": 5, "the rest": 5}, "shares_of_the_highest_filled_state_percent": {"N 2p": 82, "La 5d": 8, "La 4f": 6, "the rest": 4}, "shares_of_the_lowest_empty_state_percent": {"La 5d": 78, "N 2p": 9, "La 4f": 6, "the rest": 7}}, "ground_state": {"method": "r²SCAN", "program": "our DFT code", "energy_above_hull_meV_per_atom": 0, "magnetic_order": "none"}, "run_times": {"this_property": ["Our DFT code, r²SCAN single point with density of states (80 atoms, 36 k-points, 192-point k-mesh for the density of states): 12 min on 16 vCPUs (AMD EPYC)."]}}